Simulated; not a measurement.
{"formula": "Cs3PuO4(OH)2·3H2O", "space_group": "C2/c", "property": "magnetic ground state among collinear orders", "method": {"name": "r²SCAN+U (U = 1 eV on Pu)", "program": "dft", "known_error": "Our tests don't give its error for the magnetic order of a compound of Np or Pu, and it can choose the wrong order, or give one to a crystal that really has none."}, "notes": ["The moments are spins alone, and a site's is that within a sphere whose radius is about 0.4 of its atom's shortest bond.", "A label such as O4 counts that element's sites, in the structure's order.", "The values with spin–orbit coupling rest on a further run, with no atom moved and the spins started along c. All the others leave it out.", "The moments on plutonium are the spins alone, without the orbital moment, which opposes the spin and is usually as large or larger. The real moments on plutonium, and their order, may be quite different, or they may vanish.", "This is the lowest state found from eight collinear starts.", "With spin–orbit coupling a gap in r²SCAN+U is usually too narrow, so it needn't be nearer the real one than the gap without."], "caution": "Some of these results are doubtful; see the notes after them.", "structure": {"cell": {"a": 12.556, "b": 11.458, "c": 8.012, "beta": 92.01}, "sites": [["Cs", "4e", 0, 0.0643, 0.25], ["Cs", "8f", 0.1986, 0.4093, 0.4529], ["Pu", "4c", 0.25, 0.25, 0], ["O", "4e", 0, 0.5207, 0.25], ["O", "8f", 0.0717, 0.1831, 0.5827], ["O", "8f", 0.0779, 0.3423, -0.0063], ["O", "8f", 0.187, 0.1237, 0.8841], ["O", "8f", 0.2228, 0.1801, 0.2029], ["H", "8f", 0.0139, 0.2418, 0.5641], ["H", "8f", 0.0303, 0.426, 0.8383], ["H", "8f", 0.0593, 0.3843, 0.0932], ["H", "8f", 0.0973, 0.1872, 0.6985]], "relaxed_in": "r²SCAN+U (U = 1 eV on Pu)", "starting_structure": "a measured one from the Crystallography Open Database"}, "values": {"magnetic_order": "ferromagnetic", "kind_of_order_is_decided_in_this_method": false, "net_moment_μB_per_formula_unit": 1.0, "magnetisation_T": 0.04, "site_moments_μB": {"Pu": 0.96, "O4": -0.05, "O5": -0.05}, "with_spin_orbit": {"sizes_of_spin_moments_μB": {"Pu": 0.92}, "net_spin_moment_μB_per_formula_unit": 0.96}, "without_it_on_the_same_k_points": {"sizes_of_spin_moments_μB": {"Pu": 0.96}, "net_spin_moment_μB_per_formula_unit": 1.0}}, "ground_state": {"method": "r²SCAN+U", "program": "dft", "energy_above_hull_meV_per_atom": 0}, "notes_on_the_results": {"notes": ["The lowest orders that were compared lie within 1 meV per magnetic atom of each other, so in this method the crystal would order only below about 10 K, if at all, unless other pairs of spins couple more strongly.", "The magnetic order is undecided, since the lowest states are too close to rank with confidence. One of them has opposed spins and no net moment, and the values are for another.", "The electrons with a U may settle in several states, and this is the lowest that a search found in this cell."]}}